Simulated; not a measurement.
{"formula": "Ba2AlAmO5", "space_group": "P2_1", "property": "effective masses", "method": {"name": "r²SCAN without spin–orbit coupling or phonons, as the bare bands' conductivity masses, averaged over each edge's carriers at 300 K", "program": "The DFT code and BoltzTraP2 26.3.1"}, "notes": ["A carrier's mass is the harmonic mean over directions.", "The distance to the next band is the least at one k-point, among the states within 0.1 eV of the edge.", "A density-of-states mass is that of one band with both spins which would hold as many carriers.", "The moments are held in their order, which a real crystal may have lost at 300 K. Another order, even of nearly the same energy, can halve or double a heavy mass.", "Values are capped at 50 mₑ. A heavier mass is only rough, and the interpolation's noise can make it far too light.", "In reality an actinide's 5f bands are much changed by spin–orbit coupling and by correlation, which are left out, so the figures for any edge that is made of them are only a rough guide.", "Coordinates of k are in the reciprocal axes of the conventional cell.", "The remaining notes are on the crystal's structure and ground state.", "Nearly all the compounds of Am from which the hull is built are copies of like elements' compounds, so a missing competing phase is likelier than usual.", "A partly filled 5f shell has several states in r²SCAN, and a calculation can end in one that is up to 0.1 eV per atom above the lowest, with another gap and another ranking of the magnetic orders. In our tests against measurement, r²SCAN bound trivalent americium too weakly, by about 0.8 eV for each Am atom, and tetravalent by 0.4. So it can make americium divalent where it really isn't.", "The ground state's moments on americium are the spins alone, without the orbital moments that spin–orbit coupling brings. In trivalent americium, the usual kind, the orbital moment cancels the spin, so americium may really have no moment.", "r²SCAN puts the filled 5f levels of americium too high and the empty ones too low, so the real gap may be much wider than r²SCAN's, as it was by 1.5 to 2 eV in our tests of three dioxides.", "The ground state's two gaps alone don't show whether spin–orbit coupling has inverted the bands.", "With spin–orbit coupling a gap in r²SCAN is usually too narrow, unless the bands are inverted, so it needn't be nearer the real one than the gap without.", "r²SCAN can choose the wrong magnetic order, or give one to a crystal that really has none."], "caution": "Some of these results are doubtful; see the notes after them.", "values": {"electron_mass_mₑ": 32, "electron_masses_by_direction_mₑ": {"along b": 20, "at 8° from [10−1]": 31, "at 10° from [101]": "over 50"}, "electron_density_of_states_mass_mₑ": 11, "effective_density_of_conduction_states_at_300_K_per_cm3": 9.7e+20, "conduction_bottom_at": "near k = (0.22, 0, −0.48)", "distance_to_the_next_conduction_band_of_its_spin_eV": 0.0, "distance_to_the_conduction_bottom_of_the_other_spin_eV": 1.32, "hole_mass_mₑ": 48, "hole_masses_by_direction_mₑ": {"along b": 34, "at 13° from a": 42, "at 13° from the normal to the ab plane": "over 50"}, "hole_density_of_states_mass_mₑ": 17, "effective_density_of_valence_states_at_300_K_per_cm3": 1.7e+21, "valence_top_at": "zone-boundary point k = (0, 0, 0.5)", "distance_to_the_next_valence_band_of_its_spin_eV": 0.0, "distance_to_the_valence_top_of_the_other_spin_eV": 2.78}, "structure": {"cell": {"a": 7.31, "b": 6.094, "c": 7.503, "beta": 117.1}, "sites": [["Ba", "2a", 0.1296, -0.0017, 0.3958], ["Ba", "2a", 0.3104, 0.5, 0.1369], ["Al", "2a", 0.1653, 0.9895, 0.8399], ["Am", "2a", 0.4021, 0.4992, 0.6618], ["O", "2a", 0.0952, 0.5139, 0.3425], ["O", "2a", 0.2119, 0.0105, 0.091], ["O", "2a", 0.2445, 0.7295, 0.7926], ["O", "2a", 0.298, 0.1968, 0.7812], ["O", "2a", 0.4957, 0.7702, 0.504]], "relaxed_in": "r²SCAN", "starting_structure": "a guess, made by putting other elements into another crystal's structure, with its cell estimated from like compounds, by learned potentials and a fit to DFT's volumes"}, "ground_state": {"method": "r²SCAN", "program": "dft", "energy_above_hull_meV_per_atom": 3, "magnetic_order": "ferromagnetic", "kind_of_order_is_decided_in_this_method": false}, "notes_on_the_results": {"notes": ["Spin–orbit coupling, which is left out, takes much of r²SCAN's gap, so the real masses may be far from these, and even several times lighter.", "The conduction band comes within 0.02 eV of its bottom at the zone-boundary point k = (0, 0, 0.5) too.", "Electrons, whose edge lies at a point near k = (0.22, 0, −0.48): 19.5 mₑ along b, 31.3 at 8° from [10−1] and 88 at 10° from [101], with a harmonic mean of 31.7. Their band comes within 0.02 eV of that edge at the zone-boundary point k = (0, 0, 0.5), where the gap counts as direct. Their density-of-states mass, that of one band with both spins which would hold as many carriers as all their valleys do, is 11.4 mₑ. At the edge's own wavevector, the next band of its spin lies 0.17 eV higher. Among the states within 0.1 eV of the edge, that vertical distance falls to zero. The other spin's edge lies about 1.32 eV higher.", "Holes, whose edge lies at the zone-boundary point k = (0, 0, 0.5): 33.6 mₑ along b, 42.3 at 13° from a and 110 at 13° from the normal to the ab plane, with a harmonic mean of 48.0. Their density-of-states mass, that of one band with both spins which would hold as many carriers as all their valleys do, is 16.5 mₑ. At the edge's own wavevector, the next band of its spin lies 0.11 eV lower. Among the states within 0.1 eV of the edge, that vertical distance falls to zero. The other spin's edge lies about 2.78 eV lower.", "HSE06 puts the conduction bottom at Γ, so the electrons' masses may differ from these.", "HSE06 puts the valence top at Γ, so the holes' masses may differ from these.", "The gap of these bands, 0.66 eV, is well under HSE06's, 2.72, so their edges may be other states than the real ones, or have other shapes.", "The remaining notes are on the crystal's structure and ground state.", "The magnetic order is undecided, since the lowest states are too close to rank with confidence."], "on_the_method": {"known_error": "We have no test on magnets or on bands as narrow as its electrons' and holes', whose masses depend strongly on the functional, and whose real carriers often hop as small polarons."}}, "run_times": {"this_property": ["r²SCAN single point with band energies, 5 runs (18 atoms, 192 k-points, spin-polarised): from 69 s (bands at 118 k-points) to 4.7 min (bands at 320 k-points) on 16 vCPUs, summing to 13 min.", "BoltzTraP2, band interpolation and Boltzmann transport (18 atoms, 8 bands, 151 irreducible k-points): 3 s on 4 vCPUs (AMD EPYC).", "Together these used 3.4 vCPU-hours."]}}